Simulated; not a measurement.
{"film": "amorphous Ga–Zn oxide (Ga:Zn = 1:5)", "defect": "an oxygen vacancy", "series": "Oxygen vacancies in amorphous Ga–Zn oxide (Ga:Zn = 1:5), from site to site", "method": "Plane-wave PAW DFT in our DFT code, at the one k-point (¼, ¼, ¼) and at the film's own fixed lattice. r²SCAN found the structures, with the middle of a smooth cutoff at 330 eV in the searches and then at 540 eV. HSE06, DD-PBE0 and HISS are single points at those structures, at 510 eV. DD-PBE0 has 1/ε∞ = 0.288 of exact exchange, by the film's calculated ε∞, and HISS is a double range-separated hybrid. An even number of electrons was relaxed without spin, and then tested for a lower magnetic state in r²SCAN, but in the hybrids only at saddles with a narrow gap. \"HSE06, relaxed\" is no single point, but has each structure converged again in HSE06. At each charge DFT relaxed starting structures about the site, and for a full shell that stayed there a learned potential proposed more. The lowest form at the site was taken, which needn't be the lowest in the cell. Where hops were searched, it then settled, step by step, into any lower minimum that it reaches with its electrons kept, either over less than 0.2 eV or, if that minimum is no hop away, by a way no higher than its lowest hop. Values are for the settled form unless they say otherwise. A vacancy lies at that O site of the perfect film which is left over when all O are matched to those by the least movement, so it can move while trapped electrons stay on some of the same metals. An ionised one often settles at another site, and its main level then includes that move. Annealing, which wasn't done, would let an ionised one find lower sites and the glass close up further about it, and so raise its levels. A formation energy has the Fermi level at the conduction edge, counts O from ½O₂ and H from ½H₂ at rest, and has Kumagai and Oba's correction for a charge's images. A level (q/q′) is the Fermi level at which those charges tie. Levels are counted from the same method's conduction edge in the perfect cell, with its atoms at rest, so a negative one is in the gap and a positive one in the band. That edge is at Γ, from a 2×2×2 mesh. Electrons that spread over more than a quarter of the atoms are the band's, and give no value. Atoms' shares and charges, lengths and harmonic wavenumbers are r²SCAN's. A free energy adds the ideal gas and three modes for each atom that comes or goes, and no other change in the film's vibrations or edges. To see whether the glass itself had relaxed, each full shell's form was undone, with any missing O put back in the best of up to 25 holes. A form one hop away wasn't, and may include such a gain. It's the end of one of the lowest few hops, and others may end lower. In, Ga and Zn count as bonded to O within 2.65, 2.35 and 2.5 Å, and to H within 2.45, 2.2 and 2.25. A bond to O is broken or made if it passes that by 0.15 Å on both sides. Coordinates are in Å from the O, the vacant site, the H or the middle of two H.", "film's_making": "The film is modelled by 7 cubic, periodic and stoichiometric cells of 150 atoms, with no surface and no hydrogen of their own. A learned potential cooled each from a melt, at 30 K/ps from 1,900 to 700 K, at no pressure. Most compositions were cooled more slowly, but those like this one then tend to crystallise. 1 more of this film's cells was dropped for beginning to crystallise. r²SCAN relaxed the cells to zero pressure, though a cube keeps a shear stress of about 1 GPa, and aged them: it put a vacancy (neutral, and +2) or a proton at each O, or a hydride beside each metal atom, relaxed, undid that and relaxed again, and kept any form that was over 0.04 eV lower with no O–O or metal–metal bond. A wider search can still find lower ones. A sputtered or ALD film isn't made so, and its structure may differ.", "known_errors": "At 34 sites r²SCAN's search was repeated with twice the effort and another seed. Of their 60 forms, 49 kept their energy within 0.05 eV. Seven came out lower, by up to 0.4 eV (about 30% of r²SCAN's gap), and four higher, by up to 0.75. Forms in five compositions were relaxed again in cells eight times as large, in r²SCAN at the lower cutoff and with no new search. Some bare vacancies then gave their electrons to the band, and fell by 0.4 to 1.5 eV (30% of r²SCAN's gap or more), so the small cell can hold forms that a film wouldn't. They were all three neutral ones whose filled level lay within 0.3 eV of the conduction edge, three of 13 from there to 0.7, and seven of nine at +1 within 0.6, but none of 13 deeper forms. With electrons kept at the defect, 39 levels moved by 0.05 eV (root mean square; 4% of that gap), and 81 formation energies by 0.06, but 20 others, in which more than five atoms move over 0.5 Å, by 0.18 (15%). At the same structures, 16 r²SCAN levels differed in VASP by 0.04 eV, and 40 formation energies by 0.07 (root mean squares; 3 and 5% of the gap). From each method's conduction edge, 29 levels lay on average 0.57 eV higher in r²SCAN than in the RPA with G₀W₀'s edge, and 0.40 higher in HSE06 (19 and 14% of G₀W₀'s gap). DD-PBE0's and HISS's differed from the RPA's by 2 and 5% of it (root mean squares), though their gaps are 17% wider. Where the ionised vacancy barely stays at its site, how far it settles depends on the search. ", "lab_check": "We found no measured thermodynamic level or formation energy of this defect in an amorphous film, so those and their trends with composition are unchecked. In crystalline ZnO, each method makes the vacancy deep, with no stable +1 charge, as is observed. Its filled level's depth there was 32% (1.0 eV) less than its absorption peak's energy in HSE06, which misses our bar of 0.8 eV, and 9 to 11% less in DD-PBE0 and HISS. With no bar set, 53 neutral vacancies' filled levels in amorphous InGaZnO₄ were compared with the mean optical depths of states in two sorts of transistor, which were put down to vacancies only by comparison with DFT. On average HSE06's were 17 and 31% too shallow, DD-PBE0's 36 and 13% too deep, and HISS's within 15%. HSE06's gap of amorphous InGaZnO₄ is 21% under measured ones, and DD-PBE0's and HISS's are 8 to 9% over.", "cell": {"atoms": "Ga12 Zn60 O78", "side_Å": 12.46, "film's_density_g/cm³": 5.27}, "site": "cell 4, site 141 (GaZn2), an O that was chosen at random, apart from its cell's others", "that_O_in_the_perfect_film": {"its_metals_(and_how_many_O_each_has)": "Ga at 1.81 Å (4 O), Zn at 1.86 Å (4 O), Zn at 1.92 Å (4 O)", "Bader_charge_e": -1.28, "electron's_potential_energy_over_the_mean_at_O_eV": 0.3, "atoms_within_3.5_Å_xyz": "O 0.00 0.00 0.00; Ga -1.22 1.08 -0.80; Zn 1.18 0.29 1.41; Zn -0.93 -1.62 0.46; O 2.34 1.50 0.18; O -1.00 -2.25 -1.42; O 0.31 -1.46 2.43; O -1.84 2.16 0.57; O -2.67 -1.00 0.88; O -0.31 2.31 -1.98; O -2.29 0.32 -2.04; Zn 1.24 2.91 -0.56; Zn 0.42 -1.81 -2.73"}, "cell's_gap_eV": {"r²SCAN": 1.33, "HSE06": 2.53, "DD-PBE0": 3.6, "HISS": 3.41, "HSE06, relaxed": 2.57}, "calculated_static_permittivity_in_the_correction": 11.1, "charges": [{"charge": "+2", "starting_structures": "25, of which 3 went to another place or bonding", "film's_change": {"furthest_move": "O by 1.30 Å", "move_over_0.5_Å": "5 O, 5 Zn and 2 Ga", "bonds_broken": "1 Ga–O and 4 Zn–O", "bonds_made": "3 Ga–O and 2 Zn–O"}, "atoms_within_3.5_Å_xyz": "Zn -1.08 -1.42 0.18; Zn 1.20 0.26 1.31; O 0.04 -1.11 1.65; O 2.15 1.30 0.10; O -1.58 1.97 0.52; O -0.98 -2.10 -1.57; Ga -1.85 1.87 -1.28; O -2.84 -0.87 0.59; Zn 1.17 2.85 -0.60; O -0.26 2.44 -2.03; O -1.97 0.57 -2.66; Zn -0.91 -0.70 3.28; Zn 0.50 -1.80 -2.94", "formation_energy_eV": {"r²SCAN": 3.08, "HSE06": 3.41, "DD-PBE0": 4.38, "HISS": 4.46, "HSE06, relaxed": 3.47}, "of_which_the_images'_correction_in_r²SCAN_eV": 0.44, "a_lower_form_one_hop_away": {"hop": "the vacancy moves", "barrier_in_r²SCAN_eV": 1.05, "formation_energy_eV": {"r²SCAN": 3.01, "HSE06": 3.41, "DD-PBE0": 4.4, "HISS": 4.59, "HSE06, relaxed": 3.47}}}, {"charge": "+1", "starting_structures": "5, of which 2 gave electrons to the conduction band", "trapped_electrons": {"of_the_highest_filled_level": "Zn with 2 O has 26% (and gains 0.37 e), Zn with 3 O has 17% (and gains 0.23 e)", "closest_of_those_metals": "Zn–Zn at 2.70 Å, against 3.00 in the perfect film"}, "film's_change": {"furthest_move": "Zn by 1.24 Å", "move_over_0.5_Å": "2 Zn and 1 Ga", "bonds_broken": "4 Zn–O", "bonds_made": "2 Ga–O and 2 Zn–O"}, "trapped_electrons'_Kohn–Sham_level_eV": {"r²SCAN": -0.51, "HSE06": -1.09, "DD-PBE0": -2.03, "HISS": -1.56, "HSE06, relaxed": -1.14}, "formation_energy_eV": {"r²SCAN": 3.77, "HSE06": 3.92, "DD-PBE0": 4.46, "HISS": 4.74, "HSE06, relaxed": 3.96}, "of_which_the_images'_correction_in_r²SCAN_eV": 0.13}, {"charge": "0", "starting_structures": "31, of which 6 gave electrons to the conduction band", "trapped_electrons": {"of_the_highest_filled_level": "Zn with 2 O has 13% (and gains 0.44 e), Ga with 3 O has 13% (and gains 0.57 e), Zn with 3 O has 10% (and gains 0.26 e)", "closest_of_those_metals": "Zn–Ga at 2.45 Å, against 2.99 in the perfect film"}, "film's_change": {"furthest_move": "Zn by 0.45 Å"}, "atoms_within_3.5_Å_xyz": "Zn -0.91 -1.26 0.20; Ga -1.10 1.01 -0.70; Zn 1.02 0.16 1.28; O 2.16 1.24 0.06; O -0.93 -2.22 -1.47; O 0.39 -1.40 2.47; O -1.84 2.14 0.59; O -2.65 -1.01 0.90; O -0.29 2.26 -1.95; O -2.22 0.33 -2.01; Zn 1.23 2.85 -0.57; Zn 0.49 -1.87 -2.84", "trapped_electrons'_Kohn–Sham_level_eV": {"r²SCAN": -0.89, "HSE06": -1.67, "DD-PBE0": -2.63, "HISS": -2.22, "HSE06, relaxed": -1.68}, "formation_energy_eV": {"r²SCAN": 3.51, "HSE06": 3.35, "DD-PBE0": 3.45, "HISS": 3.82, "HSE06, relaxed": 3.37}, "a_lower_form_one_hop_away": {"hop": "the vacancy moves", "barrier_in_r²SCAN_eV": 1.91, "formation_energy_eV": {"r²SCAN": 3.0, "HSE06": 2.86, "DD-PBE0": 2.92, "HISS": 3.21, "HSE06, relaxed": 2.88}}}], "level_(+2/0)_from_the_conduction_edge_eV": {"r²SCAN": 0.21, "HSE06": -0.03, "DD-PBE0": -0.46, "HISS": -0.32, "HSE06, relaxed": -0.05}, "that_level_with_the_lower_forms_one_hop_away_eV": {"r²SCAN": -0.01, "HSE06": -0.27, "DD-PBE0": -0.74, "HISS": -0.69, "HSE06, relaxed": -0.29}, "stable_charge_at_the_conduction_edge,_before_any_hop": {"r²SCAN": "+2", "HSE06": "0", "DD-PBE0": "0", "HISS": "0", "HSE06, relaxed": "0"}, "those_methods_agree_on_it": false, "levels_with_every_charge_at_the_chosen_site_eV": {"(+2/+1)": {"r²SCAN": 0.69, "HSE06": 0.51, "DD-PBE0": 0.09, "HISS": 0.28, "HSE06, relaxed": 0.49}, "(+1/0)": {"r²SCAN": -0.26, "HSE06": -0.56, "DD-PBE0": -1.02, "HISS": -0.92, "HSE06, relaxed": -0.59}}, "correlation_energy_U_there,_the_second_electron's_level_less_the_first's_eV": {"r²SCAN": -0.95, "HSE06": -1.07, "DD-PBE0": -1.1, "HISS": -1.2, "HSE06, relaxed": -1.08}, "notes": ["At charge +1, in r²SCAN, the highest filled level lies over the conduction edge or within 0.6 eV of it, so in a larger cell the band may take its electrons.", "In r²SCAN, the other charge is the stable one after that hop."], "note_on_the_runs": "A run of rough relaxations has up to four, with the time of all and the steps of the longest.", "run_times": ["rough r²SCAN relaxations of a search, in our DFT code, 35 runs (149 to 150 atoms): 116 to 2,045 s each on 4 vCPUs (AMD EPYC, Intel Xeon).", "relaxations with a learned potential, and not DFT, 2 runs (149 atoms): 5 to 6 s each on one shared H100.", "r²SCAN relaxation and single point, in our DFT code, 4 runs (149 to 150 atoms): 173 to 1,064 s each on 8 vCPUs (AMD EPYC, Intel Xeon).", "single points in HSE06, DD-PBE0, HISS, with the search for lower states, in our DFT code, 3 runs (149 atoms): 36 to 126 s each on one H100.", "HSE06 relaxation and single point, in our DFT code, 3 runs (149 atoms): 33 to 60 s each on one H100.", "the molecule O₂ in each method, in our DFT code (2 atoms): 270 s on 8 vCPUs (AMD EPYC).", "r²SCAN force constants by finite differences, in our DFT code (150 atoms): 371 s on 8 vCPUs (Intel Xeon).", "rough r²SCAN relaxations of a search, in our DFT code (150 atoms): 7 s on one H200.", "r²SCAN relaxation and single point, in our DFT code (150 atoms): 11 s on one H200.", "single points in HSE06, DD-PBE0, HISS, with the search for lower states, in our DFT code (150 atoms): 37 s on one H200.", "HSE06 relaxation and single point, in our DFT code (150 atoms): 18 s on one H200.", "single points in r²SCAN, HSE06, DD-PBE0, HISS, with the search for lower states, in our DFT code (150 atoms): 104 s on one H200.", "single points in HSE06, with the search for lower states, in our DFT code (150 atoms): 29 s on one H200."]}